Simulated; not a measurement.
{"formula": "EuCuF6", "space_group": "R-3", "property": "effective masses", "method": {"name": "r²SCAN without spin–orbit coupling or phonons, as the bare bands' conductivity masses, averaged over each edge's carriers at 300 K", "program": "The DFT code and BoltzTraP2 26.3.1"}, "notes": ["A carrier's mass is the harmonic mean over directions.", "The distance to the next band is the least at one k-point, among the states within 0.1 eV of the edge.", "The masses are averaged over magnetic domains.", "Spin–orbit coupling on its heavy atoms can change the masses markedly.", "The moments are held in their order, which a real crystal may have lost at 300 K. Another order, even of nearly the same energy, can halve or double a heavy mass.", "Values are capped at 50 mₑ. A heavier mass is only rough, and the interpolation's noise can make it far too light.", "The remaining notes are on the crystal's structure and ground state.", "r²SCAN puts Eu's filled 4f levels too high, which narrows the gap of a compound of divalent Eu or closes it, and its volume can be 5% too small. It also binds trivalent Eu too weakly, by about 0.6 eV for each Eu atom beyond its usual error, in our test against measurement.", "Beside the open 4f shell of trivalent Ce, Eu or Yb, the gap in r²SCAN usually opens at the 4f levels, and was 4 to 8 times too narrow in our tests on five oxides.", "r²SCAN can choose the wrong magnetic order, or give one to a crystal that really has none."], "caution": "Some of these results are doubtful; see the notes after them.", "values": {"electron_mass_mₑ": "over 50", "electron_masses_by_direction_mₑ": {"in the ab plane": "over 50", "along c": "over 50"}, "electron_density_of_states_mass_mₑ": 24, "effective_density_of_conduction_states_at_300_K_per_cm3": 2.9e+21, "distance_to_the_next_conduction_band_of_its_spin_eV": 0.26, "hole_mass_mₑ": 20, "hole_masses_by_direction_mₑ": {"in the ab plane": 23, "along c": 16}, "hole_density_of_states_mass_mₑ": 17, "effective_density_of_valence_states_at_300_K_per_cm3": 1.8e+21, "distance_to_the_next_valence_band_of_its_spin_eV": 0.01}, "structure": {"cell": {"a": 5.181, "c": 14.459}, "sites": [["Eu", "3a", 0, 0, 0], ["Cu", "3b", 0, 0, 0.5], ["F", "18f", 0.0364, 0.3742, 0.2431]], "relaxed_in": "r²SCAN", "starting_structure": "a calculated one from the Alexandria database"}, "ground_state": {"method": "r²SCAN", "program": "dft", "energy_above_hull_meV_per_atom": 60, "magnetic_order": "antiferromagnetic"}, "notes_on_the_results": {"notes": ["Electrons: 67 mₑ in the ab plane and 64 along c, with a harmonic mean of 66. Their density-of-states mass, with all bands and valleys, is 23.5 mₑ. At the edge's own wavevector, the next band of its spin lies 0.58 eV higher. Among the states within 0.1 eV of the edge, that vertical distance falls to about 0.26 eV.", "The gap of these bands, 0.88 eV, is well under HSE06's, 3.87, but HSE06 can overstate the gaps of such compounds, so either may be the nearer.", "The magnetic cell is twice as large as the crystal's primitive cell. That folds the bands, so the next band can be the same one, brought from another wavevector.", "The remaining notes are on the crystal's structure and ground state.", "Its Eu has a moment of about 6 μB, which marks it as trivalent, or nearly so. The real trivalent ion has no moment in its ground state, since its orbital moment, which is left out here, cancels its spin. r²SCAN also puts its one empty majority-spin 4f level at or just above the Fermi level, which closes any real gap or makes it far too narrow.", "In its magnetic order, a distortion strains the crystal by up to 3.0% and shifts atoms by up to 0.06 Å, which is averaged out in the structure that is given."], "on_the_method": {"known_error": "We have no test on magnets or on bands as narrow as its electrons' and holes', whose masses depend strongly on the functional, and whose real carriers often hop as small polarons."}}, "run_times": {"this_property": ["r²SCAN single point with band energies, 5 runs (16 atoms, 216 k-points, spin-polarised): from 17 s (bands at 114 k-points) to 3.3 min (bands at 320 k-points) on 16 vCPUs, summing to 5.8 min.", "BoltzTraP2, band interpolation and Boltzmann transport (16 atoms, 12 bands, 265 irreducible k-points): 5 s on 4 vCPUs (AMD EPYC).", "Together these used 94 vCPU-minutes."]}}